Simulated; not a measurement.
{"formula": "PbMg3(CO3)4", "space_group": "R32", "property": "spin–orbit splittings at the band edges", "method": {"name": "r²SCAN with spin–orbit coupling", "program": "dft", "known_error": "In our tests on 11 semiconductors with no atom heavier than tellurium, r²SCAN's split-off energies were typically 5% under the measured ones (in Carrier and Wei, arXiv:cond-mat/0403409), while its gaps are usually too narrow, and its spin splittings have had only one test against measurement (Sakano et al., arXiv:1205.3005)."}, "notes": ["The bands, and so the gap, were made self-consistent with spin–orbit coupling, with no atom moved.", "Coordinates of k are in the reciprocal axes of the conventional cell.", "The remaining notes are on the crystal's structure and ground state.", "The gap in r²SCAN is typically 20 to 30% too narrow, by our tests.", "With spin–orbit coupling a gap in r²SCAN is usually too narrow, so it needn't be nearer the real one than the gap without."], "values": {"r²SCAN_gap_without_the_coupling_eV": 5.06, "r²SCAN_gap_with_the_coupling_eV": 4.23, "valence_top_at": "near k = (0.01, 0.99, 0.19)", "conduction_bottom_at": "near zone-boundary point k = (1, 0, 0)", "valence_spin_splitting_meV": 0, "conduction_spin_splitting_meV": 350}, "structure": {"cell": {"a": 9.604, "c": 7.93}, "sites": [["Pb", "3a", 0, 0, 0], ["Mg", "9d", 0.5473, 0, 0], ["C", "3b", 0, 0, 0.5], ["C", "9e", 0.4522, 0, 0.5], ["O", "9e", 0.5872, 0, 0.5], ["O", "9e", 0.8657, 0, 0.5], ["O", "18f", 0.0119, 0.2138, 0.1926]], "relaxed_in": "r²SCAN", "starting_structure": "a calculated one from the Alexandria database"}, "ground_state": {"method": "r²SCAN", "program": "dft", "energy_above_hull_meV_per_atom": 13, "magnetic_order": "none"}, "notes_on_the_results": {"notes": ["Without the coupling, neither edge is a threefold level that lies clear of the other bands, so no split-off energy is given.", "Spins at the valence edge: the band's two branches lie within 1 meV of each other. The edge is a valley away from the k-points at which time reversal makes them meet, so it has no linear coefficient.", "Spins at the conduction edge: the band's two branches lie 355 meV apart, with their spins along [0 0 1]. The edge is a valley away from the k-points at which time reversal makes them meet, so it has no linear coefficient. Of such points the band comes nearest to the edge at the zone-boundary point k = (0, 1, 0.5), 75 meV higher, near which its branches part by 2αk, with α of 0.37 eV Å along [0 0 1] and next to nothing across it."]}, "run_times": {"this_property": ["r²SCAN+SOC single point with band energies (20 atoms, 54 k-points, with a search for the band edges over many further k-points): 33 s on 16 vCPUs (Intel Xeon)."]}}